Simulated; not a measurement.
{"material": "CuAu(101) on SiO₂(100) (rutile structure)", "family": "metal films on oxides and halides", "design": {"metal": "CuAu(101)", "substrate": "r-SiO2(100)"}, "interface": "CuAu(101) on SiO₂(100) (rutile structure)", "metal_structure": "L1₀", "model": "A clean film on a clean face, at 0 K. It is strained to a common cell with at least six of its atoms to a layer, and never to a smaller one or a multiple of that, even where the two lattices match, so it usually meets the face at many different sites. The work of adhesion is the work to part them, or twice the metal's surface energy if that is less. The contact angle follows from it by the Young–Dupré equation.", "method": "r²SCAN+rVV10 with PAW at 450 eV, in the DFT code. The learned potential PET-MAD searched for the face's reconstruction and the film's placing, and DFT relaxed the lowest that it found, with the ceramic's lower half held and the film's outer layers rigid. There is no dipole correction. Each material's crystal and surface energy, and an insulator's band edges, were calculated once beforehand, and aren't among this design's timed runs.", "check_against_measurements": {"summary": "The work of adhesion was compared with published wetting, mostly read at second hand (Harding 1970, Ogino 1973, Li 1992, Gladkikh 2015, and others). Nearly all is of liquid drops, whose works were divided by 0.78, the median ratio of the liquids' measured tensions to the calculated surface energies. On 46 pairs, changes were 0.73 J/m² off, against 0.84 for predicting none, but changes of substrate alone were no better than predicting none, and Fe, Co and Ni on silica came out about 1 J/m² too low. So the least change is supported only for a change of metal. A single contact angle, fitted to all pairs, does better, at 0.60. Pairs that reacted in the laboratory were left out, though some are allowed here, such as Ti on MgO. The angle was not scored, and the height and the barrier are unchecked. Three pairs that were found later, on Y₂O₃ and BaTiO₃, were missed by 0.4 to 0.6 J/m², and leave those figures nearly as they are. Only 16 of the listed crystals were compared, so the rest are unchecked, as are films of Sb, Bi and compounds.", "properties": {"work of adhesion": {"bar": "missed, with an error in a change of 0.73 J/m² where at most 0.45 was allowed, and 73% of signs right where 80% were needed", "least_change_taken_as_resolved": "0.8 J/m²"}}, "failed": {"a work of adhesion's change between two substrates": "an error in a change of 0.68 J/m², against a bar of 0.45 and 0.60 for predicting no change"}}, "warnings": ["The film is perfectly ordered, and none of its elements is let gather at a face. Its contact angle is only formal."], "work_of_adhesion_J_per_m2": 0.37, "work_to_part_J_per_m2": 0.37, "work_to_part_before_sides_relax_J_per_m2": 0.39, "work_to_part_by_PET_MAD_J_per_m2": 0.25, "given_back_as_sides_relax_J_per_m2": {"film": 0.01, "ceramic": 0.0}, "contact_angle_degrees": 137, "metal_surface_energy_J_per_m2": 1.41, "ceramic_surface_energy_mean_of_both_faces_J_per_m2": 1.63, "first_layer_above_highest_ceramic_atom_angstrom": 2.79, "first_layer_to_nearest_ceramic_atom": {"Au–O": {"least_angstrom": 2.86, "mean_angstrom": 3.17, "film_atoms": 5, "film_atoms_near_the_least": 3, "near_means_within_angstrom": 0.35}, "Au–Si": {"least_angstrom": 3.82, "mean_angstrom": 4.0, "film_atoms": 5, "film_atoms_near_the_least": 4, "near_means_within_angstrom": 0.35}, "Cu–O": {"least_angstrom": 2.74, "mean_angstrom": 3.12, "film_atoms": 5, "film_atoms_near_the_least": 3, "near_means_within_angstrom": 0.35}, "Cu–Si": {"least_angstrom": 3.81, "mean_angstrom": 3.97, "film_atoms": 5, "film_atoms_near_the_least": 4, "near_means_within_angstrom": 0.35}}, "in_the_top_angstrom_of_a_cell_of_the_bare_face": "1 O and 1 Si", "area_angstrom2": 66.8, "film_principal_strains": [0.0471, -0.0109], "angle_as_laid_between_film_shortest_in_plane_bond_and_face_shortest_repeat_degrees": 0.0, "k_mesh": [5, 2, 1], "electron_barrier_with_HSE06_edges_eV": 2.49, "ceramic_HSE06_gap_on_its_mesh_eV": 7.74, "barrier_range_over_the_middle_atoms_eV": 0.06, "barrier_definition": "The bulk's HSE06 conduction edge, lined up on the electrostatic potential at the slab's middle atoms, less the slab's r²SCAN+rVV10 Fermi level. The range is the span of those atoms' line-ups. That span is between single sites of a thin, relaxed slab, and isn't the mean's error. In 173 test designs the innermost atoms alone moved the mean by at most about 0.25 eV.", "bulk_HSE06_and_r2SCAN_edges_seconds_on_16_CPUs": 4, "crystals": ["SiO₂ is indexed in P42/mnm, with a = 4.175 Å, c = 2.668 Å, as DFT relaxed it. It started from the Crystallography Open Database's entry 9005796, which PET-MAD relaxed first.", "CuAu is indexed in P4/mmm, with a = 2.845 Å, c = 3.533 Å, as DFT relaxed it. It started from the Crystallography Open Database's entry 9004223, which PET-MAD relaxed first."], "structure_relaxed_by_PET_MAD": {"cell_angstrom": [[0.0, -5.336, 0.0], [12.526, -2.668, 0.0], [0.0, 0.0, 28.404]], "elements": ["O", "O", "O", "O", "O", "O", "Si", "Si", "Si", "Si", "Si", "Si", "O", "O", "O", "O", "O", "O", "O", "O", "O", "O", "O", "O", "Si", "Si", "Si", "Si", "Si", "Si", "O", "O", "O", "O", "O", "O", "O", "O", "O", "O", "O", "O", "Si", "Si", "Si", "Si", "Si", "Si", "O", "O", "O", "O", "O", "O", "O", "O", "O", "O", "O", "O", "Si", "Si", "Si", "Si", "Si", "Si", "O", "O", "O", "O", "O", "O", "Cu", "Cu", "Cu", "Cu", "Cu", "Au", "Au", "Au", "Au", "Au", "Cu", "Cu", "Cu", "Cu", "Cu", "Au", "Au", "Au", "Au", "Au", "Cu", "Cu", "Cu", "Cu", "Cu", "Au", "Au", "Au", "Au", "Au", "Cu", "Cu", "Cu", "Cu", "Cu", "Au", "Au", "Au", "Au", "Au"], "positions_angstrom": [[4.752, -4.003, 5.5], [0.577, -4.003, 5.5], [4.752, -1.336, 5.5], [0.577, -1.336, 5.5], [8.927, -4.003, 5.5], [8.927, -6.671, 5.5], [8.451, -5.337, 6.406], [4.276, -5.337, 6.406], [8.451, -2.669, 6.406], [4.276, -2.669, 6.406], [0.1, -2.669, 6.406], [0.1, -5.337, 6.406], [7.427, -4.002, 7.15], [3.252, -4.002, 7.15], [7.427, -6.67, 7.15], [3.252, -1.334, 7.15], [11.602, -4.002, 7.15], [11.602, -6.67, 7.15], [5.412, -5.336, 7.694], [1.236, -5.336, 7.694], [5.412, -2.668, 7.694], [1.236, -2.668, 7.694], [9.587, -5.336, 7.694], [9.587, -2.668, 7.694], [6.271, -4.002, 8.477], [2.095, -4.002, 8.477], [6.271, -6.67, 8.477], [2.095, -1.334, 8.477], [10.446, -4.002, 8.477], [10.446, -6.67, 8.477], [7.074, -5.336, 9.29], [2.899, -5.336, 9.29], [7.074, -2.668, 9.29], [2.899, -2.668, 9.29], [11.249, -5.336, 9.29], [11.249, -2.668, 9.29], [4.988, -4.002, 9.797], [0.812, -4.003, 9.803], [4.988, -1.334, 9.796], [0.812, -1.334, 9.803], [9.164, -4.003, 9.8], [9.164, -6.671, 9.8], [8.338, -5.337, 10.569], [4.164, -5.335, 10.569], [8.338, -2.669, 10.569], [4.164, -2.667, 10.569], [-0.011, -2.669, 10.573], [-0.011, -5.337, 10.574], [7.478, -4.003, 11.377], [3.3, -4.0, 11.376], [7.478, -6.672, 11.378], [3.302, -1.33, 11.375], [11.652, -4.006, 11.384], [11.652, -6.67, 11.384], [5.314, -5.336, 11.938], [1.144, -5.334, 11.948], [5.317, -2.668, 11.935], [1.139, -2.666, 11.946], [9.497, -5.338, 11.941], [9.489, -2.67, 11.944], [6.331, -4.006, 12.639], [2.16, -3.993, 12.645], [6.33, -6.673, 12.642], [2.163, -1.324, 12.643], [10.503, -4.007, 12.646], [10.503, -6.676, 12.644], [6.835, -5.34, 13.569], [2.658, -5.325, 13.59], [6.812, -2.675, 13.589], [2.664, -2.657, 13.57], [10.977, -5.344, 13.61], [11.009, -2.675, 13.572], [0.85, -1.205, 16.398], [10.87, -5.451, 16.223], [5.888, -3.293, 16.336], [3.293, -4.984, 16.272], [8.331, -1.741, 16.382], [3.363, -2.305, 16.329], [0.827, -3.866, 16.341], [8.361, -4.405, 16.339], [5.822, -5.962, 16.343], [10.851, -2.783, 16.326], [2.068, -3.024, 18.501], [12.089, -7.33, 18.501], [7.086, -5.176, 18.507], [4.571, -1.456, 18.49], [9.589, -3.552, 18.491], [2.075, -5.685, 18.53], [12.066, -4.655, 18.507], [7.071, -2.5, 18.542], [4.562, -4.117, 18.484], [9.601, -6.213, 18.497], [0.69, -0.973, 20.688], [10.711, -5.242, 20.688], [5.7, -3.107, 20.688], [3.195, -4.708, 20.688], [8.206, -6.842, 20.688], [3.195, -2.04, 20.688], [0.69, -3.641, 20.688], [8.206, -4.174, 20.688], [5.7, -5.775, 20.688], [10.711, -2.574, 20.688], [1.675, -2.442, 22.904], [11.696, -6.711, 22.904], [6.686, -4.577, 22.904], [4.181, -6.178, 22.904], [9.191, -2.976, 22.904], [1.676, -5.11, 22.904], [11.696, -4.043, 22.904], [6.686, -1.909, 22.904], [4.181, -3.51, 22.904], [9.191, -5.644, 22.904]]}, "structure_relaxed_by_DFT": {"cell_angstrom": [[0.0, -5.336, 0.0], [12.526, -2.668, 0.0], [0.0, 0.0, 28.404]], "elements": ["O", "O", "O", "O", "O", "O", "Si", "Si", "Si", "Si", "Si", "Si", "O", "O", "O", "O", "O", "O", "O", "O", "O", "O", "O", "O", "Si", "Si", "Si", "Si", "Si", "Si", "O", "O", "O", "O", "O", "O", "O", "O", "O", "O", "O", "O", "Si", "Si", "Si", "Si", "Si", "Si", "O", "O", "O", "O", "O", "O", "O", "O", "O", "O", "O", "O", "Si", "Si", "Si", "Si", "Si", "Si", "O", "O", "O", "O", "O", "O", "Cu", "Cu", "Cu", "Cu", "Cu", "Au", "Au", "Au", "Au", "Au", "Cu", "Cu", "Cu", "Cu", "Cu", "Au", "Au", "Au", "Au", "Au", "Cu", "Cu", "Cu", "Cu", "Cu", "Au", "Au", "Au", "Au", "Au", "Cu", "Cu", "Cu", "Cu", "Cu", "Au", "Au", "Au", "Au", "Au"], "positions_angstrom": [[4.752, -4.003, 5.5], [0.577, -4.003, 5.5], [4.752, -1.336, 5.5], [0.577, -1.336, 5.5], [8.927, -4.003, 5.5], [8.927, -6.671, 5.5], [8.451, -5.337, 6.406], [4.276, -5.337, 6.406], [8.451, -2.669, 6.406], [4.276, -2.669, 6.406], [0.1, -2.669, 6.406], [0.1, -5.337, 6.406], [7.427, -4.002, 7.15], [3.252, -4.002, 7.15], [7.427, -6.67, 7.15], [3.252, -1.334, 7.15], [11.602, -4.002, 7.15], [11.602, -6.67, 7.15], [5.412, -5.336, 7.694], [1.236, -5.336, 7.694], [5.412, -2.668, 7.694], [1.236, -2.668, 7.694], [9.587, -5.336, 7.694], [9.587, -2.668, 7.694], [6.271, -4.002, 8.477], [2.095, -4.002, 8.477], [6.271, -6.67, 8.477], [2.095, -1.334, 8.477], [10.446, -4.002, 8.477], [10.446, -6.67, 8.477], [7.074, -5.336, 9.29], [2.899, -5.336, 9.29], [7.074, -2.668, 9.29], [2.899, -2.668, 9.29], [11.249, -5.336, 9.29], [11.249, -2.668, 9.29], [4.991, -4.002, 9.775], [0.815, -4.003, 9.78], [4.991, -1.333, 9.775], [0.815, -1.334, 9.78], [9.167, -4.002, 9.776], [9.166, -6.671, 9.776], [8.353, -5.337, 10.578], [4.178, -5.334, 10.58], [8.352, -2.669, 10.578], [4.179, -2.667, 10.58], [0.004, -2.669, 10.583], [0.004, -5.337, 10.584], [7.491, -4.003, 11.352], [3.313, -4.001, 11.355], [7.49, -6.672, 11.354], [3.314, -1.331, 11.353], [11.664, -4.005, 11.361], [11.665, -6.67, 11.36], [5.328, -5.336, 11.919], [1.159, -5.335, 11.924], [5.333, -2.668, 11.914], [1.154, -2.667, 11.924], [9.51, -5.338, 11.916], [9.503, -2.669, 11.92], [6.359, -4.007, 12.647], [2.183, -3.996, 12.655], [6.356, -6.674, 12.65], [2.188, -1.328, 12.652], [10.525, -4.007, 12.653], [10.529, -6.676, 12.651], [6.873, -5.34, 13.531], [2.689, -5.328, 13.554], [6.852, -2.674, 13.55], [2.7, -2.659, 13.536], [11.012, -5.343, 13.568], [11.039, -2.674, 13.538], [0.859, -1.247, 16.387], [10.898, -5.485, 16.299], [5.89, -3.361, 16.372], [3.34, -5.004, 16.319], [8.358, -1.775, 16.376], [3.381, -2.327, 16.375], [0.85, -3.906, 16.359], [8.396, -4.438, 16.363], [5.838, -6.023, 16.381], [10.87, -2.815, 16.391], [2.108, -3.094, 18.532], [12.141, -7.383, 18.542], [7.13, -5.232, 18.53], [4.612, -1.518, 18.54], [9.624, -3.624, 18.538], [2.102, -5.745, 18.528], [12.107, -4.697, 18.524], [7.106, -2.546, 18.539], [4.595, -4.167, 18.514], [9.626, -6.274, 18.513], [0.662, -0.926, 20.69], [10.683, -5.195, 20.69], [5.672, -3.06, 20.69], [3.167, -4.661, 20.69], [8.177, -6.795, 20.69], [3.167, -1.993, 20.69], [0.662, -3.594, 20.69], [8.177, -4.127, 20.69], [5.672, -5.728, 20.69], [10.683, -2.527, 20.69], [1.647, -2.395, 22.906], [11.668, -6.664, 22.906], [6.658, -4.53, 22.906], [4.153, -6.13, 22.906], [9.163, -2.929, 22.906], [1.647, -5.063, 22.906], [11.668, -3.996, 22.906], [6.658, -1.862, 22.906], [4.153, -3.463, 22.906], [9.163, -5.597, 22.906]]}, "run_times": ["search of a film's placings with PET-MAD (112 atoms): 74 s on 16 vCPUs (AMD EPYC).", "r²SCAN+rVV10 relaxation of a slab, 5 runs (40 to 112 atoms): 39 to 201 s each on 16 vCPUs (AMD EPYC).", "r²SCAN+rVV10 levels of a slab (112 atoms): 83 s on 16 vCPUs (Intel Xeon)."]}